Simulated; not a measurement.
{"formula": "Li2SrNb2O7", "space_group": "Cmcm", "property": "band gap under pressure", "method": {"name": "r²SCAN, from cells of slightly less and more volume with the shape and atoms relaxed, at 0 K", "program": "dft", "known_error": "In our tests of r²SCAN on nine mostly stiff crystals without moments, the gap's dE/d ln V was on average 1.0 eV from the measured one and its dE/dP 7 meV per GPa, though a soft crystal's error per GPa can be many times that."}, "notes": ["The remaining notes are on the crystal's structure and ground state.", "The gap in r²SCAN is typically 20 to 30% too narrow, by our tests."], "caution": "Some of these results are doubtful; see the notes after them.", "values": {"gap_slope_with_pressure_meV_per_GPa": null, "gap_slope_with_log_volume_eV": null, "least_direct_gap_slope_with_log_volume_eV": null, "hydrostatic_bulk_modulus_GPa": 112}, "structure": {"cell": {"a": 17.985, "b": 5.601, "c": 5.588}, "sites": [["Li", "8e", 0.2383, 0, 0], ["Sr", "4c", 0, 0.2445, 0.25], ["Nb", "8g", 0.1161, 0.7457, 0.25], ["O", "4c", 0, 0.7951, 0.25], ["O", "8e", 0.1168, 0, 0], ["O", "8e", 0.4046, 0, 0], ["O", "8g", 0.219, 0.7184, 0.25]], "relaxed_in": "r²SCAN", "starting_structure": "a measured one from the Crystallography Open Database"}, "ground_state": {"method": "r²SCAN", "program": "dft", "energy_above_hull_meV_per_atom": 6, "band_gap_eV": 2.24, "magnetic_order": "none"}, "notes_on_the_results": {"notes": ["With 2% less and more volume (steps of 0.02 in ln V), and the shape and atoms relaxed, the pressure changes by +2.32 and −2.17 GPa, which is a bulk modulus of 112 GPa. Each 1% of volume changes a by 0.70%, b by 0.14% and c by 0.16%.", "The r²SCAN gap changes by +11 meV when squeezed and by −23 meV when stretched. Those make no single slope. The squeezed side alone gives a dE/d ln V of −0.56 eV and the stretched side −1.13, and neither counts as a result.", "The least direct gap changes by +13 meV when squeezed and by −24 meV when stretched. Those make no single slope. The squeezed side alone gives a dE/d ln V of −0.64 eV and the stretched side −1.18, and neither counts as a result."]}, "run_times": {"this_property": ["r²SCAN relaxation in a fixed cell, 6 runs (24 atoms, 189 k-points): from 17 s (4 steps) to 25 s (5 steps) on 16 vCPUs (AMD EPYC), summing to 2.1 min.", "r²SCAN single point with band energies, 3 runs (24 atoms, 36 k-points): from 8 s (bands at 29 k-points) to 10 s (bands at 53 k-points) on 16 vCPUs (AMD EPYC), summing to 27 s.", "Together these used 41 vCPU-minutes."]}}